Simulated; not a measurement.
{"material": "Hf₅Sn₃ on Ga₂AsP(110)", "family": "metallic compounds on III–V and II–VI semiconductors", "design": {"semiconductor": "Ga2AsP", "face": "(110)", "contact": "Hf5Sn3"}, "name": "Hf₅Sn₃ on Ga₂AsP(110)", "semiconductor": "Ga2AsP", "semiconductor_face": "(110)", "contact": "Hf5Sn3", "contact_structure": "relaxed from COD 1523285", "contact_space_group": "P6_3/mcm", "spin": "none, so any magnetic order is left out", "terminating_element": null, "segregated_element": null, "method": "Periodic cells of alternating semiconductor and contact, each with two interfaces and its own orientation of the contact, which takes the strain. The learned potential PET-MAD chose each cell's endings and arrangement. Our DFT code then relaxed all but the semiconductor's middle in r²SCAN (with that build's own PAW datasets, at 480 eV). That build's own runs of the bulk crystals set its energies and levels against tables of the crystals' lattices, energies of formation and HSE06 band edges. Those tables and the comparison with measurements were made beforehand, with older builds of our DFT code. A barrier joins r²SCAN's Fermi level to the bulk's HSE06 band edges through the electrostatic potential in that middle, with spin–orbit coupling in the valence edge. It and the interface energy are means of the cell's two interfaces. The interface energy is against the bulk semiconductor and the strained contact, whose strain energy is the learned potential's, at the chemical potentials given, which are in the middle of any range that is left free, and against the pure element for any added atoms. That with no reservoir has each cell at the potentials that favour it least, of those that the two crystals allow with the difference between the two mixed elements held as given. A relaxation has settled once its forces are under 0.12 eV/Å and the next step promises under 0.03 eV, or once they are under 0.35 eV/Å and two steps have gained under 0.03 eV.", "check_against_measurements": {"summary": "This method failed its comparison with measurements on such contacts. Against 47 published barriers of cleanly laid contacts on III–V crystals, nearly all pure metals and two on an antimony-covered face, it was 0.30 eV off (root mean square), and 0.19 eV too low on average. The difference between two contacts on one crystal was 0.22 eV off, which is worse than the 0.17 eV of predicting none, though the difference between two semiconductors under one metal did beat that. These compounds, the ordered alloys and interface energies are unchecked. So these values are this method's, and aren't known to be a real contact's.", "properties": {}}, "notes": ["arsenic's chemical potential is against its layers as r²SCAN relaxed them, which lie much further apart than in grey arsenic", "every interface is clean and at 0 K; the search lets the outer 3 to 4 Å of each crystal mix, which for a reactive metal can take up most or all of the contact, as that may be only 11 Å thick", "the search is short and can miss the lowest arrangement, and the barriers have no image lowering or band bending", "the k-mesh is shifted to leave out the zone's centre, so states at a band's very edge aren't sampled; a negative barrier means that the Fermi level lies in the band, and its size is rough", "VASP supplied the band edges' small steps from the k-mesh to the true extrema, and the spin–orbit shift", "the two mixed elements' chemical potentials differ as the energies of formation of GaAs and GaP do, or as nearly as the contact allows", "Ga₂AsP is an ordered crystal, which stands for the alloy with equal parts"], "caution": "Some of these results are doubtful; see the notes after them.", "electron_barrier_eV": 1.02, "hole_barrier_eV": 0.79, "hse06_band_gap_eV": 1.81, "interface_energy_J_per_m2": null, "interface_energy_with_no_reservoir_J_per_m2": null, "values_are": "means over the cells", "cells_without_a_result": 0, "barrier_standard_error_eV": 0.6, "barrier_standard_error_is": "from the difference between a cell's two interfaces", "chemical_potentials_against_the_elements_eV": {"Ga": -0.44, "As": -0.44, "P": -0.59, "Hf": -0.38, "Sn": -0.64}, "cells": [{"contact_face": "(10-10)", "contact_strains_percent": [-2.5, -6.5], "area_angstrom2": 43.7, "formula": "As14Ga25Hf20P13Sn8", "electron_barrier_eV": 1.02, "hole_barrier_eV": 0.79, "interface_energy_J_per_m2": null, "rough_electron_barriers_at_the_semiconductors_upper_and_lower_faces_from_the_field_in_its_middle_eV": [1.61, 0.42], "depth_of_the_deepest_atom_whose_bonding_differs_from_the_bulks_angstrom": 4.0, "k_mesh": [6, 4, 1], "largest_force_eV_per_angstrom": 0.076, "relaxation_settled": true, "thickest_mixed_layer_angstrom": 2.3, "contact_atoms": 28, "contact_atoms_over_3.6_angstrom_from_the_semiconductors": 14, "structure_from_the_learned_potential": {"lattice_angstrom": [[0.0, 5.561, 0.0], [-7.861, 0.0, 0.0], [0.215, -2.573, 39.016]], "species": ["Hf", "Hf", "Sn", "Sn", "Hf", "Hf", "Ga", "As", "As", "Hf", "Hf", "Ga", "P", "P", "Ga", "Ga", "As", "Ga", "As", "Ga", "P", "Ga", "P", "As", "Ga", "As", "Ga", "Ga", "P", "Ga", "P", "As", "Ga", "As", "Ga", "Ga", "P", "Ga", "P", "As", "Ga", "As", "Ga", "Ga", "P", "Ga", "P", "As", "As", "Ga", "Ga", "Ga", "P", "Ga", "P", "Ga", "Ga", "As", "As", "Hf", "P", "Hf", "Hf", "Hf", "Sn", "Sn", "Hf", "Hf", "Hf", "Hf", "Hf", "Hf", "Sn", "Sn", "Sn", "Sn", "Hf", "Hf", "Hf", "Hf"], "cartesian_positions_angstrom": [[-7.426, 1.821, -15.267], [-2.858, 4.613, -15.166], [-5.894, 4.651, -14.946], [-4.366, 1.806, -14.9], [-0.245, 4.68, -13.098], [-2.442, 1.763, -12.731], [-5.603, 3.178, -12.498], [-7.726, 1.865, -12.624], [-2.778, 4.527, -12.389], [-5.276, 0.371, -12.18], [-3.949, 2.994, -10.351], [-7.819, 5.444, -10.325], [-1.959, 1.424, -9.892], [-5.898, 1.455, -9.698], [-3.93, 5.657, -9.693], [-1.842, 2.726, -7.88], [0.0, 4.287, -8.002], [-6.011, 2.768, -7.732], [-3.921, 4.089, -7.765], [-3.91, 0.098, -5.847], [-5.914, 1.359, -5.866], [-0.012, 0.006, -5.928], [-1.94, 1.395, -5.919], [-3.93, 4.171, -3.931], [-5.896, 2.732, -3.931], [-0.0, 4.171, -3.931], [-1.965, 2.732, -3.931], [-3.93, 0.049, -1.965], [-5.896, 1.39, -1.965], [-0.0, 0.049, -1.965], [-1.965, 1.39, -1.965], [-3.93, 4.171, 0.0], [-5.896, 2.732, 0.0], [-0.0, 4.171, 0.0], [-1.965, 2.732, 0.0], [-3.93, 0.049, 1.965], [-5.896, 1.39, 1.965], [-0.0, 0.049, 1.965], [-1.965, 1.39, 1.965], [-3.93, 4.171, 3.931], [-5.896, 2.732, 3.931], [-0.0, 4.171, 3.931], [-1.965, 2.732, 3.931], [-3.924, 0.075, 5.878], [-5.919, 1.371, 5.874], [-0.012, 0.008, 5.939], [-1.949, 1.401, 5.9], [-3.956, 4.17, 7.794], [-7.85, 4.198, 7.976], [-5.888, 2.725, 7.817], [-1.992, 2.751, 7.879], [-4.133, 5.388, 9.895], [-2.089, 1.225, 9.762], [-7.768, 5.815, 9.904], [-5.792, 1.58, 9.864], [-4.908, 3.442, 11.429], [-2.509, 2.216, 11.796], [-7.437, 4.508, 11.949], [-3.334, 4.976, 13.705], [-0.898, 0.645, 13.781], [-6.483, 1.964, 13.908], [-0.972, 3.415, 13.874], [-3.965, 2.164, 14.146], [-5.915, 4.799, 14.231], [-1.881, 2.02, 16.271], [-0.176, 4.833, 16.294], [-3.255, 4.805, 16.486], [-6.663, 2.056, 16.526], [-5.972, 4.828, 18.234], [-3.924, 2.037, 18.251], [-1.028, 0.653, 18.745], [-1.027, 3.43, 18.738], [-3.448, 4.824, 19.437], [-6.457, 2.039, 19.469], [-2.493, 2.046, 20.909], [-7.385, 4.823, 20.874], [-4.933, 3.437, 21.571], [-4.931, 0.648, 21.603], [-7.837, 2.037, 22.192], [-2.066, 4.83, 22.113]]}, "structure_relaxed_in_r2scan": {"lattice_angstrom": [[0.0, 5.561, 0.0], [-7.861, 0.0, 0.0], [0.232, -2.537, 39.084]], "species": ["Hf", "Hf", "Sn", "Sn", "Hf", "Hf", "Ga", "As", "As", "Hf", "Hf", "Ga", "P", "P", "Ga", "Ga", "As", "Ga", "As", "Ga", "P", "Ga", "P", "As", "Ga", "As", "Ga", "Ga", "P", "Ga", "P", "As", "Ga", "As", "Ga", "Ga", "P", "Ga", "P", "As", "Ga", "As", "Ga", "Ga", "P", "Ga", "P", "As", "As", "Ga", "Ga", "Ga", "P", "Ga", "P", "Ga", "Ga", "As", "As", "Hf", "P", "Hf", "Hf", "Hf", "Sn", "Sn", "Hf", "Hf", "Hf", "Hf", "Hf", "Hf", "Sn", "Sn", "Sn", "Sn", "Hf", "Hf", "Hf", "Hf"], "cartesian_positions_angstrom": [[-7.426, 1.765, -15.354], [-2.907, 4.568, -15.246], [-5.956, 4.59, -14.959], [-4.376, 1.77, -14.908], [-0.259, 4.642, -13.028], [-2.44, 1.786, -12.77], [-5.628, 3.201, -12.541], [-7.696, 1.8, -12.704], [-2.828, 4.525, -12.488], [-5.251, 0.395, -12.213], [-4.001, 3.028, -10.403], [-7.914, 5.389, -10.321], [-1.963, 1.488, -9.89], [-5.877, 1.41, -9.726], [-3.89, 5.69, -9.706], [-1.837, 2.72, -7.86], [0.009, 4.285, -7.988], [-5.978, 2.773, -7.779], [-3.895, 4.106, -7.78], [-3.919, 0.091, -5.858], [-5.908, 1.381, -5.877], [0.001, 0.016, -5.922], [-1.938, 1.389, -5.901], [-3.93, 4.171, -3.931], [-5.896, 2.732, -3.931], [0.0, 4.171, -3.931], [-1.965, 2.732, -3.931], [-3.93, 0.049, -1.965], [-5.896, 1.39, -1.965], [0.0, 0.049, -1.965], [-1.965, 1.39, -1.965], [-3.93, 4.171, 0.0], [-5.896, 2.732, 0.0], [0.0, 4.171, 0.0], [-1.965, 2.732, 0.0], [-3.93, 0.049, 1.965], [-5.896, 1.39, 1.965], [0.0, 0.049, 1.965], [-1.965, 1.39, 1.965], [-3.93, 4.171, 3.931], [-5.896, 2.732, 3.931], [0.0, 4.171, 3.931], [-1.965, 2.732, 3.931], [-3.92, 0.087, 5.882], [-5.918, 1.377, 5.875], [-0.013, 0.02, 5.94], [-1.947, 1.411, 5.895], [-3.945, 4.19, 7.797], [-7.841, 4.204, 7.973], [-5.872, 2.733, 7.824], [-1.99, 2.757, 7.877], [-4.116, 5.382, 9.932], [-2.083, 1.242, 9.755], [-7.75, 5.85, 9.883], [-5.765, 1.598, 9.883], [-4.896, 3.44, 11.473], [-2.424, 2.404, 11.717], [-7.505, 4.435, 11.875], [-3.318, 4.978, 13.778], [-0.896, 0.622, 13.685], [-6.495, 1.912, 13.916], [-0.966, 3.396, 13.85], [-3.96, 2.148, 14.013], [-5.933, 4.752, 14.117], [-1.896, 1.966, 16.207], [-0.156, 4.813, 16.241], [-3.278, 4.725, 16.523], [-6.627, 2.057, 16.511], [-5.961, 4.812, 18.208], [-3.934, 2.007, 18.207], [-1.029, 0.625, 18.688], [-1.044, 3.403, 18.672], [-3.447, 4.799, 19.491], [-6.47, 2.027, 19.477], [-2.517, 2.018, 20.885], [-7.393, 4.799, 20.838], [-4.958, 3.415, 21.637], [-4.956, 0.627, 21.666], [-7.851, 2.027, 22.19], [-2.048, 4.796, 22.187]]}}], "notes_on_the_results": {"why_null": "Values of interface_energy_J_per_m2 and interface_energy_with_no_reservoir_J_per_m2 that aren't known to be sound are left out.", "notes": ["in cell 1 the two interfaces together are rich in the semiconductor's anions, as the search could choose among a face's endings and add atoms; a real contact with fewer to draw on could have another barrier", "in its cell the two crystals have mixed, so the interface isn't abrupt: the barrier there is that of the mixed layer found, and not of the contact's own crystal and face, and the interface energy includes the heat of that reaction, as far as this thin cell and short search let it go", "the search could add or remove atoms at the chemical potentials given, as if from a reservoir"]}, "run_times": ["structure search with the learned potential PET-MAD (80 atoms): 558 s on 16 vCPUs (AMD EPYC).", "r²SCAN relaxation of a contact's cell in our DFT code (80 atoms): 94 s on 16 vCPUs (AMD EPYC).", "r²SCAN single point of a contact's cell in our DFT code (80 atoms): 111 s on 16 vCPUs (AMD EPYC).", "r²SCAN single point of the bulk semiconductor in our DFT code (4 atoms): 4 s on 16 vCPUs (AMD EPYC).", "r²SCAN single points of the bulk references in our DFT code, 6 runs (2 to 16 atoms): 4 to 18 s each on 8 vCPUs (AMD EPYC, Intel Xeon).", "r²SCAN single points of the bulk references in our DFT code (2 atoms): 6 s on 16 vCPUs (AMD EPYC)."]}